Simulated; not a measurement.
{"formula": "LiBaSbCl6", "space_group": "P312", "property": "band gap", "method": {"name": "HSE06, without phonons or spin–orbit coupling, but for the values that name the coupling", "program": "our DFT code"}, "notes": ["HSE06's band edges were sought on its k-mesh, at points where the ground state's bands lie at or near their edges, and where its own levels pointed to a narrower gap. So a place that symmetry doesn't fix is usually taken from those bands, and is only rough.", "The change that spin–orbit coupling makes to the gap is from HSE06 made self-consistent with it.", "Coordinates of k are in the reciprocal axes of the conventional cell."], "values": {"band_gap_eV": 4.13, "gap_type": "indirect", "valence_top_at": "A", "conduction_bottom_at": "near k = (0.67, −0.33, 0.24)", "least_direct_gap_eV": 4.18, "least_direct_gap_at": "near k = (0.67, −0.33, 0.24)", "band_gap_with_spin_orbit_eV": 3.83, "least_direct_gap_with_spin_orbit_eV": 3.88}, "structure": {"cell": {"a": 6.737, "c": 6.587}, "sites": [["Li", "1a", 0, 0, 0], ["Ba", "1d", "1/3", "2/3", 0.5], ["Sb", "1e", "2/3", "1/3", 0], ["Cl", "6l", 0.323, 0.0303, 0.7723]], "relaxed_in": "r²SCAN+rVV10", "starting_structure": "a calculated one from the Alexandria database"}, "ground_state": {"method": "r²SCAN+rVV10", "program": "our DFT code", "energy_above_hull_meV_per_atom": 68, "band_gap_eV": 3.56, "band_gap_with_spin_orbit_eV": 3.27, "magnetic_order": "none"}, "repeats": [{"of": "relaxation and ground state", "report": ["VASP relaxed LiBaSbCl₆ again in r²SCAN+rVV10, from our DFT code's structure but with its own starting spins, with VASP's own PAW files and energies of the elements. Our DFT code's values are in brackets.", "It has space group P312, with a = 6.738 Å (6.737 Å), c = 6.588 Å (6.587 Å), and no atom shifted by more than 0.002 Å within the cell.", "Formation energy: −1.899 eV per atom (−1.903).", "Volume: 28.78 Å³ per atom (28.77).", "Gap in HSE06: 4.13 eV (4.13).", "Gap in r²SCAN+rVV10: 3.56 eV (3.56).", "For the gap, VASP ran HSE06 on a coarse k-mesh. Its gap is corrected by the change in our DFT code's from that mesh to the ground state's, which is under 0.01 eV."], "run_times": {"this_calculation": ["The learned potential PET-OMat, finite-difference Hessian to precondition DFT's relaxation (9 atoms): 12 s on 4 vCPUs (AMD EPYC).", "Our DFT code, HSE06 single point with band energies (9 atoms, 12 k-points, bands at 2 k-points): 17 s on 16 vCPUs (Intel Xeon)."]}}], "notes_on_the_results": {"on_the_method": {"known_error": "In our tests on ten ionic halides to which it gave 4 to 6 eV, HSE06 was 1.1 to 2.6 eV narrower than the measured band gap."}}, "run_times": {"this_property": ["Our DFT code, HSE06 single point with band energies, 2 runs (9 atoms, 3×3×3 k-mesh): 27 s (bands at 2 k-points) and 32 s (bands at 5 k-points) on 16 vCPUs (Intel Xeon).", "Our DFT code, HSE06+SOC single point with band energies (9 atoms, 3×3×3 k-mesh, bands at 2 k-points): 1.9 min on 16 vCPUs (Intel Xeon).", "Together these used 47 vCPU-minutes."]}}